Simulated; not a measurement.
{"formula": "Ni5Sb", "space_group": "Cmmm", "property": "Mössbauer parameters", "of": {"nucleus": "121Sb"}, "method": {"name": "r²SCAN", "program": "dft", "known_error": "In our tests its isomer shifts missed 16 measured ones by 0.5 mm/s on average, and its quadrupole couplings missed 83 measured ones of various elements, three of them Sb's, by 10% in the median."}, "notes": ["The parameters are for atoms at rest. Velocities are for the γ ray of 37.13 keV. The coupling is eQVzz, for the ground level's tabulated quadrupole moment Q of −543 mb (Stone, IAEA, INDC(NDS)-0833, 2021).", "The hyperfine field rests on the calculated magnetic order, leaves out its orbital and dipolar parts, and isn't given as a value. At Sb in Pd₂MnSb it was 15% too large (Phys. Rev. C 13, OSTI 7362589).", "The isomer shift is against InSb, from the density at the nucleus by a straight line that is fitted to the measured shifts of 16 sites. In our tests that line put InSb itself at +0.47 mm/s, and not at zero. How well it ranks similar crystals hasn't been tested.", "Spin–orbit coupling is left out, which can move the gradients at and beside Sb. In our tests it moved some heavy elements' by next to nothing, and Bi's in Bi₂Se₃ by over half.", "The gradients are those of the magnetic state, whose order, uneven filling of the orbitals or slight distortion can give a site a gradient or an asymmetry that the structure's symmetry forbids."], "caution": "The crystal's structure or ground state is in some doubt; see the notes after the results.", "values": {"sites": {"Sb": {"isomer_shift_mm_per_s": 3.15, "quadrupole_coupling_mm_per_s": -0.81, "Vzz_1e21_V_per_m2": 1.84, "asymmetry": 0.06, "Vzz_axis": "along b", "contact_hyperfine_field_T": null}}}, "structure": {"cell": {"a": 3.666, "b": 10.689, "c": 3.64}, "sites": [["Ni", "2a", 0, 0, 0], ["Ni", "4i", 0, 0.3265, 0], ["Ni", "4j", 0, 0.1715, 0.5], ["Sb", "2c", 0.5, 0, 0.5]], "relaxed_in": "r²SCAN", "starting_structure": "a calculated one from the Alexandria database"}, "ground_state": {"method": "r²SCAN", "program": "dft", "energy_above_hull_meV_per_atom": 61, "magnetic_order": "ferromagnetic"}, "notes_on_the_results": {"notes": ["At Sb the calculation gives a contact hyperfine field of +21.5 T, counted as positive along the crystal's net spin moment.", "By Löwdin's projections, Sb's valence shell holds 1.60 s and 3.65 p electrons, of which the p orbital along the axis of Vzz holds 1.21 electrons, and the two across it 1.22 each on average. These counts move charge from anions to cations, so they compare only between sites with like neighbours, and to about 0.03 electron. In our tests an imbalance of under 0.2 electron followed the gradient poorly. In a few test crystals an s electron was worth about −19 mm/s of shift, and a p electron +1.", "The remaining notes are on the crystal's structure and ground state.", "Another structure of this formula, one from Alexandria in space group C2/m, lies 7 meV per atom below the crystal.", "DFT often gives a metal weak moments that the real one lacks, so this one's may not be real."]}, "run_times": {"this_property": ["r²SCAN single point with electric field gradients, 2 runs (6 atoms, spin-polarised): 57 s (2,700 k-points) and 95 s (5,760 k-points) on 16 vCPUs (AMD EPYC).", "r²SCAN single point (6 atoms, 1,536 k-points, spin-polarised): 32 s on 16 vCPUs (AMD EPYC).", "Together these used 49 vCPU-minutes."]}}